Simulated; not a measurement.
{"formula": "BaNiO3", "space_group": "P6_3/mmc", "property": "band gap", "method": {"name": "HSE06, without phonons or spin–orbit coupling, but for the values that name the coupling", "program": "dft", "known_error": "In our tests on eight compounds of Cr, Fe, Co or Ni without moments, HSE06's gap was always wider than the measured one, by 0.5 to 2.3 eV, about as much as it lay above plain r²SCAN's."}, "notes": ["If this gap lies between the filled and the empty d levels of Ni, HSE06 may overstate it, since in pyrite it sets such levels over 1 eV farther apart than GW does (Zhang and Jiang, 2021, Front. Chem. 9, 747972).", "Coordinates of k are in the reciprocal axes of the conventional cell."], "values": {"band_gap_eV": 3.24, "gap_type": "direct", "valence_top_at": "Γ", "conduction_bottom_at": "Γ", "least_direct_gap_eV": 3.24, "band_gap_with_spin_orbit_eV": 3.22}, "structure": {"cell": {"a": 5.65, "c": 4.779}, "sites": [["Ba", "2c", "1/3", "2/3", 0.25], ["Ni", "2a", 0, 0, 0], ["O", "6h", 0.8531, 0.7062, 0.25]], "relaxed_in": "r²SCAN+U (U = 2.4 eV on Ni)", "starting_structure": "a measured one from the Crystallography Open Database"}, "ground_state": {"method": "r²SCAN+U", "program": "dft", "energy_above_hull_meV_per_atom": 0, "band_gap_eV": 1.95, "magnetic_order": "none"}, "notes_on_the_results": {"notes": ["The conduction bands are as low at a point near k = (0.5, 0, 0.36), to within 0.01 eV.", "The gap with spin–orbit coupling is HSE06's, less the 0.02 eV that the coupling takes from the gap in r²SCAN on this structure."]}, "run_times": {"this_property": ["HSE06 single point with band energies (10 atoms, 80 k-points, bands at 2 k-points): 27 s on 16 vCPUs (AMD EPYC).", "r²SCAN single point, 2 runs (10 atoms): 2 s (80 k-points) and 4 s (392 k-points) on 4 vCPUs (AMD EPYC).", "r²SCAN single point with band energies, 2 runs (10 atoms, 80 k-points): 7 s (bands at 69 k-points) and 11 s (bands at 12 k-points) on 4 vCPUs.", "r²SCAN+SOC single point with band energies (10 atoms, 80 k-points, with a search for the band edges): 68 s on 16 vCPUs (AMD EPYC).", "Together these used 27 vCPU-minutes.", "Of these, the runs added for a hybrid functional used 7.2 vCPU-minutes.", "Of these, the runs added for a study of the band edges with spin–orbit coupling used 20 vCPU-minutes."]}}